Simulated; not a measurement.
{"material": "amorphous SiO₂/largely crystalline HfO₂ with an oxide layer of 50% Li and 50% Sr", "family": "dipole layers between amorphous silica and largely crystalline hafnia", "design": {"dopant": "Sr", "codopant": "Li", "share": 50}, "added_cations_1e14_per_cm2": {"Li": 3.63, "Sr": 3.63}, "method": "Learned potentials made this structure. NEP89 quenched the two films, and PET-MAD relaxed them, and then, with every mass set to 25 u, melted the middle of the stack at 5000 K, held it at 3200 K for 4.5 ps, cooled it to 1400 K in 9 ps and then to 100 K, and relaxed it. r²SCAN at 500 eV (PAW, Γ point, dipole correction) then relaxed it for up to 12 steps, towards 0.12 eV/Å. Atoms tagged 0 stayed where the potentials put them, and those tagged 2 moved as one body. The undoped stacks' and crystalline oxides' values were calculated beforehand in the DFT code, with the same PAW files. A threshold shift is the vacuum step of a blank, which is the same stack with a layer of HfO₂, less this stack's.", "check_against_measurements": "This method missed its check: for six elements, differences between mean shifts were 0.32 V off, where 0.25 was allowed and predicting no change gives 0.44. That supports a large change's direction, and not its size. The other quantities are unchecked. No measured shift was compared for Li. Measured with Sr alone, in other stacks: the most negative of five caps of unknown dose (Kirsch et al., Applied Physics Letters, 2008), whose shifts were 0.25 to 0.6 V in size (Sivasubramani et al., VLSI Symposium 2007).", "limits": "There is no silicon channel, gate metal or fixed charge, and the layer was put at the interface by hand. The potentials have no explicit long-range electrostatics. PET-MAD's energies favour large dipoles more than r²SCAN's do, so it probably exaggerates differences between layers. The slab's free faces can set its gap. The melt's height is fixed by an assumed volume for each oxide, which the added thickness mostly repeats.", "note": "This is one small glass. Its step scatters from glass to glass by 0.6 to 1.2 V, depending on the layer, so only the mean of many is a prediction. A state's shares are as the DFT code divides it among the atoms, and another division would give other shares.", "zero_of_the_shifts": "The blank only adds HfO₂ to HfO₂, which should shift nothing, yet its vacuum step lies 0.26 ± 0.05 V from that of the stack with no layer, for an unknown cause. So the zero of these shifts is unsure by about that much, and those from the blank were mostly more negative than the measured ones.", "threshold_shift_of_all_cells_V": {"mean": -0.884, "standard_error": 0.082, "cells": 128, "mean_from_the_stack_with_no_layer": -0.619}, "r2SCAN": {"vacuum_step_hafnia_less_silica_eV": -0.326, "slab_gap_eV": 4.287, "highest_filled_state_shares": {"Si": 0.03, "O": 0.95, "Hf": 0.01, "Li": 0.0, "Sr": 0.01}, "lowest_empty_state_shares": {"Si": 0.04, "O": 0.58, "Hf": 0.21, "Li": 0.03, "Sr": 0.15}, "threshold_shift_V": -0.526, "largest_force_left_eV_per_angstrom": 0.095, "dopants": {"Li": {"effective_coordination_number": 3.25, "oxygen_bond_angstrom": 1.988, "share_of_its_oxygens_on_Si": 0.36, "share_of_its_oxygens_on_Hf": 0.82}, "Sr": {"effective_coordination_number": 4.82, "oxygen_bond_angstrom": 2.541, "share_of_its_oxygens_on_Si": 0.3, "share_of_its_oxygens_on_Hf": 0.75}}, "Si_O_Si_bridges": 43, "oxygens_on_one_Si": 10, "O_O_bonds": 0}, "structure_from_the_learned_potentials": {"cell_angstrom": [10.5, 10.5, 28.0], "elements": "Si O Si O O O O O O Si O O O O Si Si O Si O Si O O O O Si O Si Si O O Si O O Si Si Si O O O Si O Si O O O Si Si Si Si O O O O O O O O O O O Si Si O O Si O O Si O O O O O O O Hf Hf O O Hf O O O Hf O O Hf O Hf O O Hf O Hf O O Hf Hf O O Hf O O Hf O O O O Hf Hf Hf O O O O O Hf O Hf O O O O O O O O Hf Hf O O O Hf Hf Hf O O O O O O Hf Hf O Li Li O Sr O O O O Li O Sr Li Sr Sr", "tags": "00010100001101010001111001111001111101100101001000011001000111011110001111212111112121212121211111221211212122221112212222211211122122121222122211111111111111", "positions_angstrom": [[9.522, 5.212, 6.32], [1.116, 10.161, 7.53], [8.882, 2.516, 6.313], [3.211, 9.814, 11.776], [2.77, 6.05, 5.487], [8.384, 2.727, 12.665], [8.828, 3.955, 5.536], [6.67, 3.954, 8.886], [2.35, 8.626, 5.605], [1.227, 9.735, 5.94], [0.866, 7.064, 12.497], [9.464, 5.144, 12.491], [7.623, 1.512, 6.046], [4.321, 8.32, 9.929], [9.323, 7.994, 6.259], [3.312, 4.487, 9.058], [2.025, 3.406, 5.225], [4.542, 7.228, 8.77], [2.175, 1.933, 7.275], [3.85, 9.866, 10.326], [8.397, 0.984, 14.882], [0.934, 1.761, 9.563], [2.766, 2.403, 11.575], [5.944, 7.46, 7.952], [6.15, 8.318, 6.572], [5.425, 10.362, 10.592], [9.867, 6.693, 12.045], [9.602, 7.955, 9.345], [2.999, 0.172, 9.206], [8.635, 5.38, 7.687], [1.447, 2.0, 5.818], [7.966, 0.496, 10.631], [6.065, 2.341, 10.802], [6.506, 0.85, 11.24], [9.296, 3.714, 11.728], [1.548, 2.834, 10.683], [1.71, 0.561, 5.097], [4.212, 3.169, 9.312], [4.116, 3.95, 13.664], [3.375, 7.465, 6.056], [9.518, 6.581, 5.477], [7.556, 1.768, 13.745], [7.717, 8.217, 6.152], [4.262, 5.771, 9.413], [3.365, 7.484, 7.681], [2.111, 4.739, 6.201], [1.93, 7.092, 13.729], [8.258, 4.146, 8.662], [6.875, 0.624, 7.212], [3.033, 4.495, 7.496], [9.944, 7.774, 7.765], [6.665, 0.705, 12.822], [0.26, 3.068, 11.637], [5.924, 9.937, 6.664], [8.842, 2.826, 7.911], [10.062, 9.522, 9.696], [4.935, 7.755, 5.6], [0.576, 4.932, 6.699], [10.242, 9.147, 5.571], [7.994, 8.395, 9.643], [8.502, 9.984, 9.532], [5.731, 2.727, 9.244], [5.98, 1.523, 8.204], [9.964, 6.799, 10.379], [4.662, 5.509, 13.465], [8.807, 4.08, 10.2], [5.625, 5.572, 12.207], [1.67, 0.915, 8.428], [10.326, 1.927, 5.941], [8.086, 10.448, 8.057], [1.951, 4.25, 9.89], [3.351, 6.484, 13.235], [10.109, 5.496, 16.674], [5.274, 8.52, 13.722], [1.416, 4.754, 22.898], [6.959, 7.5, 18.707], [8.421, 6.199, 21.368], [2.8, 9.268, 18.253], [5.464, 5.998, 14.839], [3.755, 9.758, 13.705], [1.169, 2.956, 14.912], [5.764, 3.443, 16.789], [6.664, 2.363, 20.892], [10.02, 1.883, 18.648], [1.409, 2.31, 22.835], [4.0, 4.139, 18.799], [3.165, 3.606, 22.474], [1.154, 3.577, 18.04], [6.666, 3.613, 22.479], [3.574, 1.217, 14.236], [4.919, 10.004, 22.895], [3.01, 2.51, 18.758], [10.163, 7.606, 20.877], [3.202, 7.414, 18.688], [3.81, 6.85, 16.87], [5.546, 8.713, 17.88], [8.039, 10.186, 16.577], [4.523, 10.414, 17.623], [6.669, 10.333, 21.081], [8.422, 10.011, 22.892], [5.428, 7.897, 15.729], [3.169, 5.077, 21.083], [6.628, 6.386, 17.074], [4.925, 5.124, 17.361], [10.166, 10.332, 21.071], [7.341, 8.607, 15.56], [3.164, 2.356, 20.887], [8.97, 3.508, 18.293], [4.919, 0.948, 21.372], [10.169, 8.86, 22.461], [1.417, 0.944, 21.36], [10.158, 2.36, 20.881], [1.37, 1.143, 19.251], [3.392, 4.272, 16.18], [6.456, 0.717, 17.078], [8.417, 2.318, 22.844], [4.919, 6.195, 21.371], [3.409, 1.6, 16.936], [3.17, 8.858, 22.465], [6.679, 7.611, 20.886], [3.172, 7.604, 20.882], [3.171, 10.329, 21.074], [4.913, 4.756, 22.903], [1.392, 6.474, 19.085], [5.003, 6.481, 19.231], [1.418, 7.563, 22.83], [4.662, 1.164, 19.228], [10.086, 5.109, 18.548], [4.523, 2.748, 15.285], [8.429, 7.567, 22.843], [6.668, 5.084, 21.089], [1.339, 6.131, 14.865], [8.417, 0.952, 21.366], [1.418, 6.19, 21.364], [1.406, 4.494, 15.993], [4.912, 2.313, 22.848], [8.538, 6.232, 19.247], [4.924, 7.564, 22.841], [8.418, 4.761, 22.899], [10.168, 5.078, 21.078], [9.976, 0.466, 17.135], [6.674, 8.861, 22.471], [10.164, 3.607, 22.47], [1.42, 10.004, 22.885], [2.373, 2.722, 13.34], [4.434, 3.244, 11.852], [8.352, 8.803, 18.085], [6.461, 7.714, 11.749], [6.446, 2.637, 14.514], [8.697, 7.523, 12.734], [4.219, 9.585, 15.78], [8.447, 0.953, 19.305], [7.21, 2.495, 16.318], [2.135, 8.666, 14.191], [0.105, 9.036, 18.893], [6.658, 1.836, 18.985], [8.344, 6.316, 15.005], [1.417, 0.704, 15.629]]}, "structure_after_r2SCAN": {"cell_angstrom": [10.5, 10.5, 28.0], "elements": "Si O Si O O O O O O Si O O O O Si Si O Si O Si O O O O Si O Si Si O O Si O O Si Si Si O O O Si O Si O O O Si Si Si Si O O O O O O O O O O O Si Si O O Si O O Si O O O O O O O Hf Hf O O Hf O O O Hf O O Hf O Hf O O Hf O Hf O O Hf Hf O O Hf O O Hf O O O O Hf Hf Hf O O O O O Hf O Hf O O O O O O O O Hf Hf O O O Hf Hf Hf O O O O O O Hf Hf O Li Li O Sr O O O O Li O Sr Li Sr Sr", "tags": "00010100001101010001111001111001111101100101001000011001000111011110001111212111112121212121211111221211212122221112212222211211122122121222122211111111111111", "positions_angstrom": [[9.522, 5.212, 6.32], [1.116, 10.161, 7.53], [8.882, 2.516, 6.313], [3.239, 9.936, 11.741], [2.77, 6.05, 5.487], [8.307, 2.881, 12.636], [8.828, 3.955, 5.536], [6.67, 3.954, 8.886], [2.35, 8.626, 5.605], [1.227, 9.735, 5.94], [0.808, 7.295, 12.463], [9.532, 5.233, 12.457], [7.623, 1.512, 6.046], [4.319, 8.346, 9.909], [9.323, 7.994, 6.259], [3.294, 4.496, 9.059], [2.025, 3.406, 5.225], [4.542, 7.228, 8.77], [2.175, 1.933, 7.275], [3.881, 9.901, 10.299], [8.315, 1.286, 14.9], [0.948, 1.76, 9.574], [2.752, 2.512, 11.592], [5.944, 7.46, 7.952], [6.15, 8.318, 6.572], [5.475, 10.371, 10.552], [9.841, 6.797, 12.039], [9.595, 7.989, 9.341], [3.029, 0.191, 9.165], [8.635, 5.38, 7.687], [1.447, 2.0, 5.818], [7.986, 0.559, 10.618], [6.032, 2.37, 10.788], [6.517, 0.897, 11.22], [9.293, 3.808, 11.721], [1.526, 2.868, 10.682], [1.71, 0.561, 5.097], [4.191, 3.174, 9.281], [3.976, 4.255, 13.643], [3.375, 7.465, 6.056], [9.518, 6.581, 5.477], [7.45, 1.952, 13.713], [7.717, 8.217, 6.152], [4.241, 5.778, 9.415], [3.365, 7.484, 7.681], [2.111, 4.739, 6.201], [1.848, 7.396, 13.71], [8.258, 4.146, 8.662], [6.875, 0.624, 7.212], [3.033, 4.495, 7.496], [9.944, 7.774, 7.765], [6.672, 0.785, 12.803], [0.225, 3.085, 11.631], [5.924, 9.937, 6.664], [8.842, 2.826, 7.911], [10.067, 9.555, 9.683], [4.935, 7.755, 5.6], [0.576, 4.932, 6.699], [10.242, 9.147, 5.571], [7.991, 8.435, 9.653], [8.507, 10.019, 9.538], [5.71, 2.74, 9.228], [5.98, 1.523, 8.204], [9.963, 6.843, 10.372], [4.563, 5.801, 13.46], [8.814, 4.134, 10.186], [5.529, 5.822, 12.202], [1.67, 0.915, 8.428], [10.326, 1.927, 5.941], [8.086, 10.448, 8.057], [1.913, 4.272, 9.86], [3.266, 6.788, 13.228], [10.046, 5.886, 16.709], [5.188, 8.818, 13.727], [1.349, 5.154, 22.891], [6.876, 7.852, 18.713], [8.354, 6.599, 21.361], [2.734, 9.627, 18.245], [5.363, 6.311, 14.826], [3.666, 10.059, 13.707], [1.07, 3.33, 14.922], [5.702, 3.816, 16.655], [6.597, 2.763, 20.885], [9.947, 2.27, 18.649], [1.342, 2.71, 22.828], [3.969, 4.483, 18.77], [3.098, 4.006, 22.467], [1.103, 3.97, 18.043], [6.599, 4.013, 22.472], [3.436, 1.518, 14.204], [4.852, 10.404, 22.888], [2.949, 2.864, 18.756], [10.096, 8.006, 20.87], [3.146, 7.778, 18.686], [3.744, 7.207, 16.866], [5.48, 9.085, 17.88], [7.958, 10.526, 16.616], [4.432, 10.763, 17.607], [6.602, 10.733, 21.074], [8.355, 10.411, 22.886], [5.357, 8.229, 15.722], [3.102, 5.477, 21.076], [6.552, 6.757, 17.054], [4.858, 5.464, 17.32], [10.098, 10.732, 21.064], [7.274, 8.965, 15.563], [3.097, 2.756, 20.88], [8.917, 3.905, 18.323], [4.852, 1.347, 21.366], [10.102, 9.26, 22.454], [1.35, 1.344, 21.353], [10.091, 2.76, 20.874], [1.302, 1.523, 19.242], [3.304, 4.638, 16.153], [6.368, 1.071, 17.057], [8.35, 2.718, 22.837], [4.852, 6.595, 21.364], [3.322, 1.955, 16.907], [3.103, 9.258, 22.458], [6.612, 8.011, 20.879], [3.105, 8.004, 20.875], [3.104, 10.729, 21.067], [4.846, 5.156, 22.896], [1.335, 6.855, 19.082], [4.947, 6.847, 19.222], [1.351, 7.963, 22.823], [4.584, 1.529, 19.204], [10.028, 5.5, 18.581], [4.379, 3.062, 15.268], [8.362, 7.967, 22.836], [6.601, 5.484, 21.082], [1.242, 6.492, 14.881], [8.35, 1.351, 21.359], [1.351, 6.59, 21.357], [1.322, 4.852, 16.018], [4.845, 2.713, 22.841], [8.458, 6.608, 19.244], [4.857, 7.964, 22.834], [8.351, 5.161, 22.892], [10.101, 5.477, 21.072], [9.895, 0.834, 17.135], [6.607, 9.261, 22.464], [10.097, 4.007, 22.463], [1.353, 10.404, 22.878], [2.256, 3.057, 13.322], [4.421, 3.373, 11.939], [8.286, 9.151, 18.094], [6.42, 7.935, 11.818], [6.251, 2.779, 14.382], [8.649, 7.6, 12.725], [4.143, 9.916, 15.76], [8.376, 1.338, 19.289], [7.05, 2.742, 16.209], [2.027, 8.98, 14.14], [0.056, 9.43, 18.888], [6.585, 2.202, 18.974], [8.302, 6.675, 15.117], [1.274, 1.066, 15.588]]}, "run_times": ["melt and quench of 2 cells with the learned potential PET-MAD, 64 runs (158 atoms): 2,682 to 5,552 s each on 4 vCPUs (AMD EPYC, Intel Xeon).", "r²SCAN relaxation, 128 runs (158 atoms): 75 to 1,528 s each on 16 vCPUs (AMD EPYC, Intel Xeon).", "HSE06 single point, 4 runs (158 atoms): 374 to 922 s each on 16 vCPUs (AMD EPYC, Intel Xeon)."]}